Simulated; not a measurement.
{"formula": "TiNb2O7", "space_group": "Cm", "property": "band gap", "method": {"name": "HSE06, without phonons or spin–orbit coupling, but for the values that name the coupling", "program": "dft", "known_error": "In our tests on 25 oxides of early transition metals to which it gave 2 to 4 eV, HSE06 missed the measured gap, mostly an edge of absorption, by 0.4 eV on average, and was usually too wide."}, "notes": ["Coordinates of k are in the reciprocal axes of the conventional cell."], "values": {"band_gap_eV": 3.52, "gap_type": "indirect", "valence_top_at": "zone-boundary point k = (0.5, 0.5, −0.5)", "conduction_bottom_at": "Γ", "least_direct_gap_eV": 3.77, "least_direct_gap_at": "Γ", "band_gap_with_spin_orbit_eV": 3.52}, "structure": {"cell": {"a": 20.367, "b": 3.803, "c": 11.987, "beta": 120.18}, "sites": [["Ti", "2a", 0, 0, 0], ["Ti", "2a", 0.1025, 0, 0.3494], ["Ti", "2a", 0.5156, 0, 0.6178], ["Nb", "2a", 0.6212, 0, 0.9738], ["Nb", "2a", 0.6968, 0, 0.6156], ["Nb", "2a", 0.7304, 0, 0.3474], ["Nb", "2a", 0.8146, 0, 0.9865], ["Nb", "2a", 0.891, 0, 0.6313], ["Nb", "2a", 0.9228, 0, 0.3564], ["O", "2a", 0.0191, 0, 0.3706], ["O", "2a", 0.0592, 0, 0.1827], ["O", "2a", 0.1006, 0, 0.9844], ["O", "2a", 0.183, 0, 0.5665], ["O", "2a", 0.2128, 0, 0.3654], ["O", "2a", 0.3063, 0, 0.9855], ["O", "2a", 0.407, 0, 0.6091], ["O", "2a", 0.4367, 0, 0.4081], ["O", "2a", 0.5197, 0, 0.9919], ["O", "2a", 0.559, 0, 0.788], ["O", "2a", 0.5995, 0, 0.6016], ["O", "2a", 0.6366, 0, 0.3892], ["O", "2a", 0.6843, 0, 0.175], ["O", "2a", 0.7097, 0, 0.9732], ["O", "2a", 0.7594, 0, 0.7883], ["O", "2a", 0.7855, 0, 0.5713], ["O", "2a", 0.8345, 0, 0.4027], ["O", "2a", 0.8605, 0, 0.184], ["O", "2a", 0.9106, 0, 1.0006], ["O", "2a", 0.9366, 0, 0.802], ["O", "2a", 0.9831, 0, 0.5844]], "relaxed_in": "r²SCAN", "starting_structure": "a calculated one from the Alexandria database"}, "ground_state": {"method": "r²SCAN", "program": "dft", "energy_above_hull_meV_per_atom": 8, "band_gap_eV": 2.5, "magnetic_order": "none"}, "notes_on_the_results": {"notes": ["Spin–orbit coupling doesn't change the gap in r²SCAN on this structure, and so is taken not to change HSE06's."]}, "run_times": {"this_property": ["HSE06 single point with band energies (30 atoms, 24 k-points, bands at 2 k-points): 74 s on 16 vCPUs (AMD EPYC).", "r²SCAN+SOC single point with band energies (30 atoms, 24 k-points, with a search for the band edges over many further k-points): 2.2 min on 16 vCPUs (AMD EPYC).", "Together these used 55 vCPU-minutes.", "Of these, the runs added for a study of the band edges with spin–orbit coupling (methods run: r²SCAN+SOC) used 36 vCPU-minutes.", "A calculation may also rest on runs that weren't added for it."]}}